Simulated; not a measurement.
{"material": "amorphous SiO₂/largely crystalline HfO₂ with an oxide layer of 75% Rb and 25% Nb", "family": "dipole layers between amorphous silica and largely crystalline hafnia", "design": {"dopant": "Nb", "codopant": "Rb", "share": 75}, "added_cations_1e14_per_cm2": {"Nb": 1.81, "Rb": 5.44}, "method": "Learned potentials made this structure. NEP89 quenched the two films, and PET-MAD relaxed them, and then, with every mass set to 25 u, melted the middle of the stack at 5000 K, held it at 3200 K for 4.5 ps, cooled it to 1400 K in 9 ps and then to 100 K, and relaxed it. r²SCAN at 500 eV (PAW, Γ point, dipole correction) then relaxed it for up to 12 steps, towards 0.12 eV/Å. Atoms tagged 0 stayed where the potentials put them, and those tagged 2 moved as one body. The undoped stacks' and crystalline oxides' values were calculated beforehand in the DFT code, with the same PAW files. A threshold shift is the vacuum step of a blank, which is the same stack with a layer of HfO₂, less this stack's.", "check_against_measurements": "This method missed its check: for six elements, differences between mean shifts were 0.32 V off, where 0.25 was allowed and predicting no change gives 0.44. That supports a large change's direction, and not its size. The other quantities are unchecked. No measured shift was compared for Nb. No measured shift was compared for Rb.", "limits": "There is no silicon channel, gate metal or fixed charge, and the layer was put at the interface by hand. The potentials have no explicit long-range electrostatics. PET-MAD's energies favour large dipoles more than r²SCAN's do, so it probably exaggerates differences between layers. The slab's free faces can set its gap. The melt's height is fixed by an assumed volume for each oxide, which the added thickness mostly repeats.", "note": "This is one small glass. Its step scatters from glass to glass by 0.6 to 1.2 V, depending on the layer, so only the mean of many is a prediction. A state's shares are as the DFT code divides it among the atoms, and another division would give other shares.", "zero_of_the_shifts": "The blank only adds HfO₂ to HfO₂, which should shift nothing, yet its vacuum step lies 0.26 ± 0.05 V from that of the stack with no layer, for an unknown cause. So the zero of these shifts is unsure by about that much, and those from the blank were mostly more negative than the measured ones.", "threshold_shift_of_all_cells_V": {"mean": -1.664, "standard_error": 0.115, "cells": 126, "mean_from_the_stack_with_no_layer": -1.396}, "r2SCAN": {"vacuum_step_hafnia_less_silica_eV": 0.767, "slab_gap_eV": 3.457, "highest_filled_state_shares": {"Si": 0.0, "O": 0.95, "Hf": 0.05, "Nb": 0.0, "Rb": 0.0}, "lowest_empty_state_shares": {"Si": 0.16, "O": 0.65, "Hf": 0.02, "Nb": 0.01, "Rb": 0.15}, "threshold_shift_V": -2.383, "largest_force_left_eV_per_angstrom": 0.119, "dopants": {"Nb": {"effective_coordination_number": 3.76, "oxygen_bond_angstrom": 1.847, "share_of_its_oxygens_on_Si": 0.12, "share_of_its_oxygens_on_Hf": 0.38}, "Rb": {"effective_coordination_number": 4.75, "oxygen_bond_angstrom": 2.918, "share_of_its_oxygens_on_Si": 0.32, "share_of_its_oxygens_on_Hf": 0.5}}, "Si_O_Si_bridges": 47, "oxygens_on_one_Si": 2, "O_O_bonds": 0}, "structure_from_the_learned_potentials": {"cell_angstrom": [10.5, 10.5, 30.0], "elements": "Si O Si O O O O O O Si O O O O Si Si O Si O Si O O O O Si O Si Si O O Si O O Si Si Si O O O Si O Si O O O Si Si Si Si O O O O O O O O O O O Si Si O O Si O O Si O O O O Hf O O O O O O O O O O O Hf Hf Hf O Hf O O O O O Hf Hf O O Hf O Hf O O O Hf O O O O Hf Hf O O Hf O O O O Hf Hf O O Hf Hf O O Hf O O Hf O O O Hf Hf O O O Hf O Hf O Hf O O Nb O O O Rb O O Rb Rb Rb Rb O O Rb Nb", "tags": "1110101011001010111000011000011000001001101011011110011011100010000111001111212221121112122211122121222212112221222121112112111221111221122122221111111111111111", "positions_angstrom": [[5.282, 9.421, 11.649], [7.804, 10.305, 10.266], [2.507, 8.924, 11.66], [9.895, 1.526, 6.41], [6.058, 2.655, 12.462], [2.95, 8.216, 5.688], [3.952, 8.833, 12.439], [3.954, 6.67, 9.113], [2.586, 0.809, 18.843], [8.973, 0.361, 11.293], [7.539, 0.433, 5.642], [5.524, 9.154, 5.613], [1.542, 7.617, 11.93], [8.316, 4.594, 8.054], [7.994, 8.622, 12.948], [4.426, 3.384, 8.936], [1.743, 2.172, 10.866], [7.252, 4.413, 9.24], [8.456, 1.651, 12.117], [0.412, 2.685, 6.953], [1.203, 8.597, 7.599], [1.874, 0.763, 8.577], [1.94, 2.366, 6.537], [7.527, 5.694, 10.247], [8.395, 5.764, 11.62], [10.326, 4.081, 6.388], [7.068, 9.426, 6.083], [8.041, 10.284, 8.683], [0.317, 2.795, 8.582], [5.428, 8.542, 10.292], [1.901, 1.448, 12.369], [9.375, 7.399, 7.634], [2.1, 6.208, 7.182], [9.219, 7.242, 6.016], [4.06, 9.236, 6.343], [2.875, 1.327, 7.388], [1.855, 10.298, 12.139], [3.12, 4.274, 8.608], [8.546, 5.795, 5.691], [7.537, 2.948, 11.846], [6.523, 9.247, 12.64], [1.636, 7.568, 6.41], [7.377, 1.358, 14.986], [5.764, 4.244, 8.583], [7.478, 3.138, 10.23], [4.762, 1.986, 11.734], [8.265, 1.59, 6.519], [4.159, 8.253, 9.323], [0.624, 6.9, 10.77], [4.457, 2.967, 10.491], [7.983, 7.071, 12.475], [0.289, 7.352, 5.483], [3.415, 0.221, 6.344], [10.014, 5.915, 11.424], [2.853, 8.878, 10.078], [9.588, 9.929, 8.347], [8.133, 4.365, 12.44], [5.092, 0.472, 11.246], [9.145, 9.571, 12.283], [7.849, 1.303, 8.097], [10.303, 8.498, 8.397], [2.657, 5.803, 8.657], [1.527, 5.976, 9.811], [7.112, 9.356, 7.715], [8.732, 4.411, 6.51], [4.313, 8.902, 7.894], [8.168, 8.371, 5.482], [0.895, 1.627, 9.592], [10.242, 0.776, 10.39], [10.411, 8.077, 9.946], [4.19, 2.051, 8.033], [7.878, 3.098, 6.017], [4.334, 9.993, 19.256], [4.346, 5.06, 17.088], [0.811, 3.247, 20.547], [9.465, 3.558, 18.807], [0.827, 4.307, 24.517], [6.155, 3.569, 18.798], [4.328, 4.308, 24.517], [0.828, 9.557, 24.518], [9.58, 1.898, 22.508], [6.011, 0.804, 18.844], [9.461, 6.063, 18.902], [7.828, 9.556, 24.517], [6.083, 7.426, 20.364], [4.391, 4.774, 19.098], [0.764, 4.745, 19.098], [4.33, 9.556, 24.517], [2.576, 7.38, 20.331], [6.079, 9.873, 22.698], [6.077, 1.9, 22.508], [9.58, 9.873, 22.697], [0.817, 6.005, 20.795], [6.198, 6.066, 18.899], [7.817, 4.74, 19.329], [2.578, 8.406, 24.088], [4.325, 7.116, 24.455], [4.303, 8.533, 20.651], [9.579, 3.156, 24.09], [0.862, 0.757, 20.884], [4.329, 5.741, 22.987], [7.831, 4.307, 24.518], [7.831, 7.114, 24.458], [4.33, 1.866, 24.465], [9.602, 7.412, 20.388], [2.578, 4.625, 22.699], [4.323, 0.735, 20.848], [2.59, 3.613, 18.779], [9.58, 4.62, 22.695], [6.079, 3.156, 24.091], [9.58, 8.405, 24.089], [7.832, 0.749, 20.78], [0.829, 7.114, 24.462], [4.33, 0.494, 22.992], [2.573, 7.152, 22.504], [2.517, 6.092, 18.788], [0.83, 1.866, 24.463], [9.698, 0.795, 18.882], [9.566, 2.155, 20.358], [0.862, 10.004, 19.327], [2.58, 1.904, 22.51], [7.85, 8.514, 20.554], [7.842, 9.986, 19.111], [2.579, 3.158, 24.092], [2.571, 8.851, 18.781], [4.317, 6.018, 20.779], [2.589, 2.209, 20.323], [6.08, 4.624, 22.7], [6.08, 7.149, 22.506], [6.083, 2.149, 20.349], [7.832, 6.012, 20.906], [4.352, 3.254, 20.559], [6.027, 8.833, 18.833], [7.83, 0.491, 22.99], [0.828, 5.743, 22.988], [0.876, 8.535, 20.713], [9.71, 8.81, 18.846], [7.829, 1.864, 24.46], [0.83, 0.493, 22.991], [7.815, 3.277, 20.725], [7.831, 5.74, 22.988], [9.582, 7.149, 22.506], [6.079, 8.406, 24.088], [2.58, 9.877, 22.701], [0.727, 4.936, 17.064], [7.1, 10.188, 15.51], [2.48, 6.775, 15.443], [0.907, 1.89, 13.472], [8.017, 9.972, 17.076], [5.459, 6.974, 15.539], [8.072, 8.678, 14.546], [3.486, 1.877, 12.717], [2.663, 9.611, 15.218], [4.96, 2.479, 16.153], [1.722, 4.605, 12.95], [10.126, 2.434, 15.992], [5.319, 9.904, 15.753], [2.65, 3.885, 15.259], [9.877, 7.354, 16.482], [2.529, 5.233, 16.43]]}, "structure_after_r2SCAN": {"cell_angstrom": [10.5, 10.5, 30.0], "elements": "Si O Si O O O O O O Si O O O O Si Si O Si O Si O O O O Si O Si Si O O Si O O Si Si Si O O O Si O Si O O O Si Si Si Si O O O O O O O O O O O Si Si O O Si O O Si O O O O Hf O O O O O O O O O O O Hf Hf Hf O Hf O O O O O Hf Hf O O Hf O Hf O O O Hf O O O O Hf Hf O O Hf O O O O Hf Hf O O Hf Hf O O Hf O O Hf O O O Hf Hf O O O Hf O Hf O Hf O O Nb O O O Rb O O Rb Rb Rb Rb O O Rb Nb", "tags": "1110101011001010111000011000011000001001101011011110011011100010000111001111212221121112122211122121222212112221222121112112111221111221122122221111111111111111", "positions_angstrom": [[5.324, 9.422, 11.661], [7.812, 10.309, 10.26], [2.52, 8.978, 11.67], [9.895, 1.526, 6.41], [6.097, 2.66, 12.46], [2.95, 8.216, 5.688], [3.969, 8.878, 12.44], [3.954, 6.67, 9.113], [2.974, 0.894, 19.175], [8.988, 0.353, 11.291], [7.539, 0.433, 5.642], [5.524, 9.154, 5.613], [1.566, 7.655, 11.932], [8.316, 4.594, 8.054], [8.035, 8.635, 12.993], [4.426, 3.384, 8.936], [1.76, 2.197, 10.846], [7.255, 4.426, 9.255], [8.478, 1.646, 12.108], [0.412, 2.685, 6.953], [1.203, 8.597, 7.599], [1.874, 0.763, 8.577], [1.94, 2.366, 6.537], [7.556, 5.705, 10.258], [8.426, 5.78, 11.643], [10.326, 4.081, 6.388], [7.068, 9.426, 6.083], [8.041, 10.284, 8.683], [0.317, 2.795, 8.582], [5.44, 8.538, 10.295], [1.93, 1.513, 12.37], [9.375, 7.399, 7.634], [2.1, 6.208, 7.182], [9.219, 7.242, 6.016], [4.06, 9.236, 6.343], [2.875, 1.327, 7.388], [1.855, 10.354, 12.127], [3.12, 4.274, 8.608], [8.546, 5.795, 5.691], [7.575, 2.954, 11.845], [6.563, 9.23, 12.644], [1.636, 7.568, 6.41], [7.868, 1.448, 15.293], [5.764, 4.244, 8.583], [7.496, 3.144, 10.225], [4.809, 1.985, 11.729], [8.265, 1.59, 6.519], [4.167, 8.255, 9.335], [0.648, 6.908, 10.789], [4.496, 2.959, 10.48], [8.023, 7.08, 12.51], [0.289, 7.352, 5.483], [3.415, 0.221, 6.344], [10.047, 5.925, 11.445], [2.87, 8.901, 10.083], [9.588, 9.929, 8.347], [8.165, 4.367, 12.429], [5.148, 0.474, 11.241], [9.176, 9.558, 12.258], [7.849, 1.303, 8.097], [10.303, 8.498, 8.397], [2.657, 5.803, 8.657], [1.536, 5.987, 9.809], [7.112, 9.356, 7.715], [8.732, 4.411, 6.51], [4.313, 8.902, 7.894], [8.168, 8.371, 5.482], [0.904, 1.634, 9.6], [10.25, 0.776, 10.378], [10.428, 8.07, 9.938], [4.19, 2.051, 8.033], [7.878, 3.098, 6.017], [4.707, 10.084, 19.598], [4.725, 5.066, 17.394], [1.193, 3.353, 20.866], [9.848, 3.64, 19.136], [1.214, 4.422, 24.832], [6.549, 3.647, 19.128], [4.715, 4.422, 24.833], [1.215, 9.671, 24.833], [9.967, 2.013, 22.823], [6.409, 0.874, 19.148], [9.841, 6.15, 19.21], [8.215, 9.67, 24.832], [6.46, 7.525, 20.693], [4.758, 4.848, 19.44], [1.141, 4.834, 19.428], [4.716, 9.671, 24.833], [2.962, 7.47, 20.649], [6.466, 9.988, 23.013], [6.464, 2.015, 22.824], [9.966, 9.988, 23.012], [1.206, 6.118, 21.094], [6.568, 6.148, 19.228], [8.206, 4.814, 19.677], [2.965, 8.52, 24.404], [4.712, 7.23, 24.77], [4.68, 8.643, 20.987], [9.966, 3.271, 24.406], [1.23, 0.866, 21.179], [4.716, 5.856, 23.303], [8.218, 4.421, 24.834], [8.218, 7.229, 24.773], [4.717, 1.981, 24.78], [9.987, 7.512, 20.696], [2.965, 4.74, 23.014], [4.721, 0.853, 21.159], [2.966, 3.688, 19.081], [9.966, 4.735, 23.01], [6.466, 3.27, 24.406], [9.966, 8.52, 24.404], [8.219, 0.849, 21.069], [1.216, 7.229, 24.777], [4.717, 0.609, 23.307], [2.96, 7.266, 22.819], [2.929, 6.17, 19.094], [1.216, 1.98, 24.779], [10.056, 0.868, 19.17], [9.95, 2.235, 20.673], [1.252, 10.089, 19.64], [2.967, 2.018, 22.825], [8.228, 8.631, 20.821], [8.234, 10.077, 19.389], [2.966, 3.272, 24.408], [2.965, 8.924, 19.08], [4.7, 6.125, 21.092], [2.966, 2.303, 20.647], [6.467, 4.738, 23.015], [6.466, 7.264, 22.821], [6.476, 2.231, 20.67], [8.218, 6.134, 21.214], [4.733, 3.357, 20.877], [6.369, 8.89, 19.12], [8.217, 0.606, 23.306], [1.215, 5.858, 23.303], [1.265, 8.645, 21.022], [10.113, 8.885, 19.132], [8.216, 1.979, 24.775], [1.217, 0.608, 23.306], [8.204, 3.378, 21.068], [8.218, 5.855, 23.304], [9.969, 7.263, 22.821], [6.466, 8.521, 24.403], [2.967, 9.992, 23.016], [1.11, 5.01, 17.38], [7.499, 10.27, 15.726], [2.826, 6.651, 15.641], [0.981, 2.034, 13.474], [8.341, 9.861, 17.309], [6.092, 7.296, 16.802], [8.23, 8.754, 14.575], [3.526, 1.896, 12.69], [3.167, 9.377, 15.38], [5.384, 2.477, 16.637], [2.154, 4.718, 13.293], [10.613, 2.511, 16.276], [5.708, 10.094, 15.938], [2.942, 3.756, 15.625], [10.341, 7.428, 16.793], [2.915, 5.177, 16.729]]}, "run_times": ["melt and quench of 2 cells with the learned potential PET-MAD, 64 runs (160 atoms): 2,134 to 6,205 s each on 4 vCPUs (AMD EPYC, Intel Xeon).", "r²SCAN relaxation, 126 runs (160 atoms): 122 to 906 s each on 16 vCPUs (AMD EPYC, Intel Xeon).", "HSE06 single point, 4 runs (160 atoms): 405 to 897 s each on 16 vCPUs (AMD EPYC, Intel Xeon)."]}